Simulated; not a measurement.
{"formula": "CrAl4", "space_group": "I4/m", "property": "electric field gradients and quadrupole couplings", "method": {"name": "r²SCAN", "program": "dft", "known_error": "In our tests on 74 crystals, none a known magnet or with a U, 83 quadrupole couplings lay typically 10% from the measured ones, but small ones can be far off, and in four salts with nearly degenerate d orbitals Fe's Mössbauer splittings were mostly 1.6 to 3 times too large."}, "notes": ["The gradients are for atoms at rest. Vzz is the tensor's principal value of largest size. A coupling is the size of eQVzz/h, for the isotope's tabulated quadrupole moment Q (Stone, IAEA, INDC(NDS)-0833, 2021).", "The gradients are those of the magnetic state, whose order, uneven filling of the orbitals or slight distortion can give a site a gradient or an asymmetry that the structure's symmetry forbids. Where it makes a site's atoms differ, the largest is given. An NQR line leaves out the hyperfine field of that order, which would split it.", "The remaining notes are on the crystal's structure and ground state.", "r²SCAN puts the magnetic metals Cr, Fe and Co too low in energy beside many of their compounds, so one that has been made can seem unstable, most of all where that element is among its competing phases.", "r²SCAN can give a metal moments that are too large, or that the real one lacks, and can choose the wrong order."], "caution": "Some of these results are doubtful; see the notes after them.", "values": {"sites": {"Cr": {"Vzz_1e21_V_per_m2": 2.46, "asymmetry": 0.0, "isotope": "53Cr", "quadrupole_coupling_size_MHz": 8.92, "highest_NQR_line_MHz": 4.46}, "Al": {"Vzz_1e21_V_per_m2": 1.24, "asymmetry": 0.76, "Vzz_axis": "at right angles to c", "isotope": "27Al", "quadrupole_coupling_size_MHz": 4.41, "highest_NQR_line_MHz": 1.21}}}, "structure": {"cell": {"a": 6.296, "c": 3.793}, "sites": [["Cr", "2a", 0, 0, 0], ["Al", "8h", 0.2035, 0.3952, 0]], "relaxed_in": "r²SCAN", "starting_structure": "a calculated one from the Alexandria database"}, "ground_state": {"method": "r²SCAN", "program": "dft", "energy_above_hull_meV_per_atom": 58, "magnetic_order": "antiferromagnetic"}, "notes_on_the_results": {"notes": ["By Löwdin's projections, Al's p orbital along the axis of Vzz holds 0.67 electrons, and the two across it 0.76 each on average. These counts move charge from anions to cations, so they compare only between sites with like neighbours, and to about 0.03 electron. In our tests an imbalance of under 0.2 electron followed the gradient poorly.", "At Cr, a coarser mesh of k-points may change the gradient by up to a quarter, or by 0.04 × 10²¹ V/m² where it is small."]}, "run_times": {"this_property": ["r²SCAN single point with electric field gradients, 2 runs (10 atoms, spin-polarised): 15 s (1,176 k-points) and 30 s (2,430 k-points) on 16 vCPUs (AMD EPYC).", "r²SCAN single point (10 atoms, 576 k-points, spin-polarised): 11 s on 16 vCPUs (Intel Xeon).", "Together these used 15 vCPU-minutes."]}}